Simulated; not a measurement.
{"formula": "TaBe12", "space_group": "I4/mmm", "property": "Bader charges", "method": {"name": "r²SCAN, with Bader's analysis of the density", "program": "our DFT code", "known_error": "In our tests on over 100 crystals, our DFT code's and VASP's mean charges of an element differed by 0.01 e in the median, and by about 0.3 e at most, in perchlorates, where our DFT code's match a calculation with all the electrons."}, "notes": ["Sites are numbered by element in the order of the structure's list, and are given only where an element's atoms differ by 0.05 e or more.", "A Bader charge is not an oxidation state: in a salt it's usually smaller, and in an alloy it also counts how the atoms share the space.", "Our own script averages the atoms' charges, and gives any maximum of the density on a bond between two like atoms of a non-metal or metalloid to those atoms.", "Electrons between the atoms, as in an electride, count as an atom's unless the density has a maximum there.", "The values leave out spin–orbit coupling."], "values": {"mean_charges_e": {"Ta": 0.47, "Be": 0.94}, "charges_of_unlike_sites_e": {"Be1": 1.18, "Be2": 0.73, "Be3": 0.92}, "mean_basin_volumes_Å3": {"Ta": 16.2, "Be": 4.4}, "electrons_outside_the_atoms_per_formula_unit": 11.79}, "structure": {"cell": {"a": 7.3, "c": 4.198}, "sites": [["Ta", "2a", 0, 0, 0], ["Be", "8f", 0.25, 0.25, 0.25], ["Be", "8i", 0.3519, 0, 0], ["Be", "8j", 0.2842, 0.5, 0]], "relaxed_in": "r²SCAN", "starting_structure": "a calculated one from the Materials Project"}, "ground_state": {"method": "r²SCAN", "program": "our DFT code", "energy_above_hull_meV_per_atom": 0, "magnetic_order": "none"}, "notes_on_the_results": {"notes": ["The density has maxima away from the nuclei, whose 11.79 electrons per formula unit belong to no atom.", "The basins leave out 39% of the cell, where the density is under 0.001 electrons per bohr³ or belongs to no atom."]}, "run_times": {"this_property": ["Our DFT code, r²SCAN single point with Bader charges (13 atoms, 768 k-points): 1.8 min on 4 vCPUs (AMD EPYC)."]}}